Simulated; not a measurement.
{"formula": "NaYP2S6", "space_group": "P-1", "property": "orbital make-up of the electronic states", "method": {"name": "r²SCAN, with Löwdin's projections of the states", "program": "our DFT code", "known_error": "In our tests on 61 crystals, our DFT code and VASP agreed within 0.05 eV on a centre and 1 point on a share nine times in ten, but another choice of orbitals often changes a share by 10 to 60% of itself, and typically moves a centre by 0.1 eV, or by 0.3 for an early metal's d and 0.7 for a metal's p."}, "notes": ["Our DFT code projects the states on free atoms' orbitals, made orthogonal by Löwdin's method, and our own script averages over energy, so counts and shares are approximate.", "A shell's centre is the mean energy of the middle 80% of its filled states, over all its element's atoms, and its marks are the means around their 10% and 90% points. Its count includes its share of the bonds, so a formally empty shell has one too.", "Energies are from the valence-band top, and states are counted down to −17 eV. A shell may have gaps between its marks, so its centre is a mean and needn't be a level. Weight in a distant band can pull a mark far out, and the centre too.", "The shares of the highest filled and the lowest empty state are means over any states that are degenerate with them. Those within 0.3 eV can differ, since a flatter band nearby can outweigh that state.", "The rest of the states lies in shells that aren't named, such as most elements' outer s, or in no orbital, as between the atoms. Most metals' empty p shells aren't projected on, so their neighbours' counts and shares take in part of that weight.", "The d shell of Y is wide enough to take in part of the neighbours' states, so its weight in the filled states can be too high.", "The remaining notes are on the crystal's structure and ground state.", "The gap in r²SCAN is typically 20 to 30% too narrow, by our tests."], "values": {"filled_shells": {"Y 4d": {"electrons_per_atom": 1.7, "centre_eV": null, "lower_mark_eV": null, "upper_mark_eV": -0.8}, "P 3p": {"electrons_per_atom": 2.9, "centre_eV": null, "lower_mark_eV": null, "upper_mark_eV": -2.8}, "S 3p": {"electrons_per_atom": 4.6, "centre_eV": -2.2, "lower_mark_eV": -5.5, "upper_mark_eV": -0.5}}, "shares_within_0.3_eV_of_the_valence_band_top_percent": {"S 3p": 91, "P 3p": 3, "Y 4d": 2, "the rest": 4}, "shares_within_0.3_eV_of_the_conduction_band_bottom_percent": {"Y 4d": 44, "S 3p": 21, "P 3p": 12, "the rest": 24}, "shares_of_the_highest_filled_state_percent": {"S 3p": 95, "P 3p": 2, "the rest": 3}, "shares_of_the_lowest_empty_state_percent": {"Y 4d": 37, "S 3p": 23, "P 3p": 15, "the rest": 25}}, "structure": {"cell": {"a": 6.937, "b": 7.16, "c": 9.172, "alpha": 87.09, "beta": 87.99, "gamma": 87.8}, "sites": [["Na", "2i", 0.0307, 0.1019, 0.2228], ["Y", "2i", 0.4781, 0.619, 0.248], ["P", "2i", 0.148, 0.5391, 0.5282], ["P", "2i", 0.4343, 0.8925, 0.9355], ["S", "2i", 0.1479, 0.5343, 0.7488], ["S", "2i", 0.1963, 0.7891, 0.4275], ["S", "2i", 0.2065, 0.8003, 0.0595], ["S", "2i", 0.3325, 0.3367, 0.4508], ["S", "2i", 0.3573, 0.317, 0.0617], ["S", "2i", 0.372, 0.0188, 0.7414]], "relaxed_in": "r²SCAN", "starting_structure": "a calculated one from the Open Quantum Materials Database"}, "ground_state": {"method": "r²SCAN", "program": "our DFT code", "energy_above_hull_meV_per_atom": 0, "magnetic_order": "none"}, "notes_on_the_results": {"notes": ["Part of Y 4d lies far down, among the s bands, which pull its lower mark down to −11.8 eV, and can pull its centre too, which comes out at −3.19 eV, so neither is given as a value.", "Part of P 3p lies far down, among the s bands, which pull its lower mark down to −12.8 eV, and can pull its centre too, which comes out at −7.07 eV, so neither is given as a value."]}, "run_times": {"this_property": ["Our DFT code, r²SCAN single point with density of states (20 atoms, 48 k-points, 384-point k-mesh for the density of states): 52 s on 16 vCPUs (AMD EPYC)."]}}